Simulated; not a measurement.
{"formula": "Ta4CrMn", "space_group": "P4/mmm", "property": "magnetocrystalline anisotropy and orbital moments", "method": {"name": "r²SCAN with spin–orbit coupling, in the projected form, by second variation, summed by tetrahedra", "program": "dft", "known_error": "On 20 ferromagnetic metals in our tests, given their measured structures and orders, it had the measured easy direction for 16 and the anisotropy constant within a factor of two for 10, but another order can reverse its sign. r²SCAN has no unique form for spins that can tilt. On 60 random magnets with small cells, in the DFT code but with smearing, older PAW data and coarser k-meshes, the spin–orbit part in its multicollinear form, which we trust less, differed from the projected form's by a median of 21%, and had the other sign for 6. In the projected form, second variation came within 10% of self-consistent runs for 56 of the 58 of those that had both."}, "notes": ["With so heavy an element, second variation can be a third off a self-consistent result.", "The anisotropy is for 0 K, and includes the dipolar energy. We haven't tested the orbital moments against measurements.", "An element's sites are numbered as they come in the structure.", "The remaining notes are on the crystal's structure and ground state.", "r²SCAN puts the magnetic metals Cr, Fe and Co too low in energy beside many of their compounds, so one that has been made can seem unstable, most of all where that element is among its competing phases."], "caution": "The crystal's structure or ground state is in some doubt; see the notes after the results.", "values": {"anisotropy_constant_MJ_per_m3": -0.53, "anisotropy_energy_meV_per_magnetic_atom": -0.31, "easy_plane_at_right_angles_to": "c", "direction_is_clear_of_the_k_point_error": true, "orbital_moments_μB": {"spins along c": {"Ta2": -0.008, "Cr": -0.009}, "spins along a": {"Ta2": -0.008, "Cr": -0.015}}}, "structure": {"cell": {"a": 3.105, "c": 9.74}, "sites": [["Ta", "2g", 0, 0, 0.3462], ["Ta", "2h", 0.5, 0.5, 0.1552], ["Cr", "1a", 0, 0, 0], ["Mn", "1d", 0.5, 0.5, 0.5]], "relaxed_in": "r²SCAN", "starting_structure": "a guess, made by putting other elements into a known structure and scaling its cell"}, "ground_state": {"method": "r²SCAN", "program": "dft", "energy_above_hull_meV_per_atom": 41, "magnetic_order": "ferromagnetic", "kind_of_order_is_decided_in_this_method": false}, "notes_on_the_results": {"notes": ["Spin–orbit coupling is added to the collinear state by second variation. In r²SCAN the spin moments within atomic spheres are Ta2 −0.05, Cr 0.42 μB.", "The spins lie in the plane at right angles to c. Along c they cost 0.308 meV per magnetic atom more, so K = −0.53 MJ/m³, to within about 0.05 from the k-points and how they are summed.", "In meV per magnetic atom, the energy along a less that along c is made of −0.295 from spin–orbit coupling in second variation with smearing, −0.011 from removing the smearing and −0.001 from the dipolar fields between the atoms (without a sample's shape). Half the change in each element's spin–orbit energy is Ta −0.195, Cr −0.043, Mn −0.003. That splits what two elements cause together equally between them, and would add up to the first part if second order were exact.", "Orbital moments are means over a site's atoms, projected on orthogonalised (Löwdin) atomic orbitals, in second variation, and positive where parallel to the atom's spin.", "The dipolar part is summed over the spin density of the run without spin–orbit coupling. It leaves out each atom's field on itself, taking an atom to be all the points that lie nearest to it.", "In its projected form, r²SCAN sees the spin density only along the direction that is being tested, so a tilt of the spins away from that direction has no exchange field.", "The finest k-mesh has 3,456 points. The directions' energies are summed on it by tetrahedra, which have no smearing but converge more slowly with the k-mesh. The density, the spin and orbital moments and the elements' shares have a Gaussian smearing of 0.1 eV. The PAW data and the cutoff, of 528 eV, are the defaults of the DFT code.", "The remaining notes are on the crystal's structure and ground state.", "The magnetic order is undecided, since the lowest states are too close to rank with confidence. DFT often gives a metal weak moments that the real one lacks, so this one's may not be real."]}, "run_times": {"this_property": ["r²SCAN single point (6 atoms, 432 k-points, spin-polarised): 20 s on 4 vCPUs (Intel Xeon).", "NumPy and SciPy, dipolar sum over the spin density: 3 s on 4 vCPUs (Intel Xeon).", "r²SCAN single point with force-theorem magnetic anisotropy, continued from the converged state (6 atoms, 432 k-points, 3,456-point k-mesh for the non-self-consistent bands, spin-polarised): 2.9 min on 4 vCPUs (Intel Xeon).", "Together these used 13 vCPU-minutes."]}}